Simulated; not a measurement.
{"formula": "NaLi2CuF6", "space_group": "R3", "property": "refractive index and optical absorption", "method": {"name": "r²SCAN by independent particles, moved to HSE06's gap, without excitons, local fields, phonons or spin–orbit coupling", "program": "dft", "known_error": "We have no test on magnets, and in our tests on 54 other crystals with direct gaps over 1.2 eV, it missed the refractive index measured below the gap by 3% on average."}, "notes": ["In a magnet one shift for all transitions is crude, and those within an ion's own shell, which colour many such crystals, are missing.", "The onsets share the error of HSE06's gap. In our tests on 44 magnetic insulators of 3d metals, HSE06 missed the measured gap, mostly an edge of absorption, by 0.7 eV on average, and was usually too wide.", "Coordinates of k are in the reciprocal axes of the conventional cell.", "The remaining notes are on the crystal's structure and ground state.", "r²SCAN can choose the wrong magnetic order, or give one to a crystal that really has none."], "caution": "The crystal's structure or ground state is in some doubt; see the notes after the results.", "structure": {"cell": {"a": 5.096, "c": 14.07}, "sites": [["Na", "3a", 0, 0, 0], ["Li", "3a", 0, 0, 0.2031], ["Li", "3a", 0, 0, 0.7177], ["Cu", "3a", 0, 0, 0.5138], ["F", "9b", 0.0182, 0.3464, 0.1097], ["F", "9b", 0.0628, 0.7015, 0.2641]], "relaxed_in": "r²SCAN", "starting_structure": "a calculated one from the Alexandria database"}, "values": {"refractive_index_at_long_wavelengths": 1.53, "electronic_permittivity": 2.35, "refractive_index_at_589_nm": 1.57, "refractive_index_at_589_nm_by_polarisation": {"across c": 1.57, "along c": 1.56}, "birefringence_at_long_wavelengths": 0.004, "birefringence_at_589_nm": 0.004, "abbe_number": 22, "onset_of_direct_absorption_at_1_per_μm_eV": 4.46, "onset_above_band_gap_eV": 0.23, "onset_of_direct_absorption_at_10_per_μm_eV": 4.59, "direct_absorption_at_589_nm_per_μm": 0, "efficiency_of_an_ideal_solar_cell_0.5_μm_thick_by_direct_absorption_percent": 0.0}, "ground_state": {"method": "r²SCAN", "program": "dft", "energy_above_hull_meV_per_atom": 13, "magnetic_order": "ferromagnetic"}, "notes_on_the_results": {"notes": ["Every transition is moved up by 1.85 eV, which makes the least direct gap 4.44 eV, as in HSE06. The band gap in HSE06 is 4.23 eV, and without a phonon or the flip of a spin nothing is absorbed between the two.", "The transition across r²SCAN's least direct gap, at a point near k = (0.23, 0.29, 0.8), is forbidden or nearly so: its Kane energy 2|p|²/m is under 0.01 eV. No transition at that point up to 3.0 eV higher has a mean Kane energy of 1 eV.", "The polarisations' onsets lie close together: their spread, from where one reaches 1 per μm to where all do, is 0.01 eV.", "Up to 11 eV, the mean ε₂, smoothed by 0.1 eV, has peaks of 2.5 at 5.5 eV and 3.2 at 6.5 eV.", "The remaining notes are on the crystal's structure and ground state.", "Without a U, the gap in r²SCAN of a compound with moments on an open d shell can be several times too narrow."]}, "run_times": {"this_property": ["HSE06 single point with band energies (10 atoms, 4×4×4 k-mesh, bands at 4 k-points, spin-polarised): 25 s on 16 vCPUs (Intel Xeon).", "r²SCAN single point with independent-particle optics (10 atoms, 8×8×8 k-mesh, 65 bands, k·p interpolation between the k-points, spin-polarised): 17 s on 16 vCPUs (AMD EPYC).", "r²SCAN single point with independent-particle optics (10 atoms, 8×8×8 k-mesh, 1 k-point for the optics, 16 empty bands, spin-polarised): 19 s on 16 vCPUs (AMD EPYC).", "Together these used 16 vCPU-minutes."]}}